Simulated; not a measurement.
{"formula": "CdSe", "space_group": "P6_3mc", "property": "the optical frequencies, with the atoms that move in each", "method": {"name": "lattice dynamics at Γ, starting from the crystal as relaxed in revPBE+D3", "program": "our DFT code", "run_in": "revPBE+D3", "as_run": ["Our DFT code calculated the vibrations at Γ by perturbation theory in revPBE+D3, for the relaxed crystal."], "in_general": "The harmonic frequencies at the zone centre of the primitive cell are calculated in the ground state's own method and magnetic order, for a metal or an insulator. They leave out the longitudinal shift, anharmonicity and the rest of the zone, so they can't show that a crystal is stable. Against 15 or more crystals' measurements, r²SCAN's and HSE06's highest frequency was typically 2 or 3% off, more if soft. Our DFT code gives the force constants, or VASP the forces on displaced atoms, from which our own scripts take them. The scripts impose the crystal's symmetry and the acoustic sum rule, and find the modes."}, "notes": ["Our DFT code calculated the vibrations at Γ by perturbation theory in revPBE+D3, for the relaxed crystal."], "structure": {"cell": {"a": 4.306, "c": 7.039}, "sites": [["Cd", "2b", "1/3", "2/3", 0], ["Se", "2b", "1/3", "2/3", 0.3752]], "relaxed_in": "revPBE+D3", "starting_structure": "a measured one from the Crystallography Open Database"}, "values": {"lowest_optical_vibration_at_Γ_in_cm⁻¹": 26, "highest_vibration_at_Γ_without_the_longitudinal_shift_in_cm⁻¹": 189}, "notes_on_the_results": {"notes": ["Optical vibrations at Γ in cm⁻¹, each with the element that has the largest share of its kinetic energy: 26 (×2, 64% Cd), 122 (83% Cd), 169 (59% Se), 172 (×2, 59% Se), 177 (×2, 64% Se), 189 (83% Se). In a polar crystal these are the transverse frequencies.", "Each element's frequency in cm⁻¹, if one of its atoms moved in every primitive cell, all in step, with the other atoms held, as a root mean square over sites and directions: Cd 114 and Se 144. The root mean square of all the frequencies at Γ, with the three acoustic ones as zero, is 130 cm⁻¹."]}, "run_times": {"this_calculation": ["Our DFT code, revPBE+D3 DFPT Γ-point phonons with their ground state (4 atoms, 486 k-points): 56 s on 4 vCPUs (Intel Xeon).", "Our DFT code, revPBE+D3 DFPT Γ-point phonons with their ground state (4 atoms, 1,764 k-points): 2.3 min on 16 vCPUs (Intel Xeon).", "Together these used 41 vCPU-minutes."]}}